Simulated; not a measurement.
{"series": "The residual resistivity of Al3Sc (L12) with In on sites of Al", "what_changes": "their number", "about": "These values are gathered from the members' own records, and the series may have further members that aren't given here. A pair of members is compared in the methods that have both. The methods disagree on it if two put it in opposite orders, each by more than any stated margin, and it's otherwise too close to tell if one is within that margin. Signs are counted likewise. A percentage is null where the mean size is within the margin. Agreement between methods doesn't show that they're right.", "quantities": [{"quantity": "the residual resistivity, in µΩ·cm", "methods_and_checks": ["The Kubo–Greenwood formula on plane-wave DFT in VASP, with our own extrapolation from an added scattering rate η to none, in three random supercells of about 200 sites, with their atoms at rest after relaxations by a learned potential and then PBEsol. The cells' scatter leaves a value unsure by several per cent or more, in all the methods alike, so close members' order is unsure. We didn't calculate whether a crystal would hold so much disorder. We compared about 680 of our results with about 3 defects for each 100 sites, in PBEsol, with the dilute limit by another method and program, which they needn't match exactly. In hosts with ample carriers, about 530 defects with no spin gave a median of 0.99 times that limit, with four fifths between 0.78 and 1.22 times, and all between 0.3 and 2.5. Another 70 weak scatterers, whose limit is under 5 µΩ·cm, gave 0.8 to 2.3 times, and 34 that were run with spin 0.2 to 1.9. In semimetals and other hosts with few carriers, 46 gave 0.1 to 3.3 times. That leaves out the cases that we call unresolved and ten whose guests lay in another place, and no larger amount was compared. The functionals share these errors, so their spread is no bound on them. This method narrowly passed its lab check on crystals. r²SCAN (or PBEsol, for three with moments) was off by a factor of 1.32 on average, where our limit for passing is 1.35, against the measured residual resistivities of 21 crystals with 2 to 26% of vacancies or solutes. It gave 0.6 to 1.3 times the measured value, but 3.5 times for one nitride whose perfect crystal is unstable. It put in the right order all ten pairs that differ only in amount, and whose measured values differ by over 20%. None had interstitials or exchanged atoms, and none was of NiAl, TiN, Ru, Mo, Rh or Ir."], "members": [{"member": "5.8 for each 100 of all its sites, which is 8% of its Al sites", "note": "In r²SCAN, PBEsol and LDA a higher range of η moves the value by over 20%.", "r²SCAN": 3.9, "PBEsol": 4.2, "LDA": 4.3}, {"member": "25.0 for each 100 of all its sites, which is 33% of its Al sites", "note": "In r²SCAN, PBEsol and LDA the cells differ so much that the value is over 15% unsure.", "r²SCAN": 12.7, "PBEsol": 12.8, "LDA": 12.9}], "agreement": {"margin": 2.0, "all methods": {"on_each_member's_sign": {"agree": 2, "disagree": 0}, "on_each_pair's_order": {"agree": 1, "disagree": 0}}, "PBEsol against r²SCAN": {"on_each_member's_sign": {"agree": 2, "disagree": 0}, "on_each_pair's_order": {"agree": 1, "disagree": 0}, "mean_difference": 0.2, "mean_absolute_difference_as_percent_of_the_mean_size": 2.4, "mean_absolute_difference_in_changes_between_members_as_percent_of_their_mean_size": 2.3}, "LDA against r²SCAN": {"on_each_member's_sign": {"agree": 2, "disagree": 0}, "on_each_pair's_order": {"agree": 1, "disagree": 0}, "mean_difference": 0.3, "mean_absolute_difference_as_percent_of_the_mean_size": 3.6, "mean_absolute_difference_in_changes_between_members_as_percent_of_their_mean_size": 2.3}}}]}